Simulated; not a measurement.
{"material": "amorphous Sb₂₈Ge₁₀Se₄₂S₂₀", "nominal_atomic_percent": {"Ge": 10.0, "S": 20.0, "Sb": 28.0, "Se": 42.0}, "how_its_cells_were_made": "A learned potential (a NEP) cooled 6 melts of about 100 atoms (starting temperature 1200 K) at 0.7 K/ps, under 0.3 GPa, and another, PET-MAD, annealed them. VASP, in r²SCAN+rVV10 without spin, then relaxed each glass's atoms and volume at 0 K. The melts were cooled under a load, which was chosen to bring six trial glasses near their measured densities. So fast a quench leaves more disorder than a real glass has, and the composition may really crystallise or unmix.", "cell": "Number 5 of 6. One cell's values scatter about the glass's.", "atoms_in_the_cell": {"Ge": 10, "S": 20, "Sb": 28, "Se": 42}, "structure": {"method": "A learned potential's quench, last relaxed in r²SCAN+rVV10 by our DFT code.", "cubic_cell_side_angstrom": 14.408, "positions_angstrom": {"Ge": [[8.94, 11.67, 5.2], [2.0, 1.72, 0.19], [4.06, 12.38, 4.15], [3.77, 9.6, 6.4], [11.43, 12.37, 11.95], [9.45, 8.88, 2.66], [6.41, 9.53, 4.16], [4.16, 4.78, 9.05], [13.26, 10.24, 9.45], [11.01, 4.83, 9.19]], "S": [[12.16, 5.12, 13.25], [10.69, 7.73, 4.12], [4.5, 8.51, 4.59], [13.75, 11.21, 1.32], [7.0, 5.22, 12.28], [13.47, 11.96, 8.08], [4.19, 11.81, 6.31], [1.39, 14.13, 1.04], [12.98, 0.74, 9.01], [10.23, 6.53, 10.46], [10.05, 2.95, 9.85], [10.46, 12.29, 6.7], [7.57, 13.4, 5.34], [2.59, 5.59, 7.73], [13.45, 13.15, 12.31], [13.21, 8.66, 13.64], [6.99, 10.39, 0.07], [2.78, 3.28, 5.48], [6.03, 13.9, 11.23], [7.38, 8.02, 2.84]], "Sb": [[7.93, 12.31, 11.28], [6.14, 2.09, 9.55], [4.75, 4.68, 5.01], [12.18, 0.6, 5.74], [10.15, 1.91, 2.49], [8.45, 0.13, 14.05], [12.24, 4.47, 4.19], [12.3, 2.28, 10.76], [14.35, 12.09, 3.51], [10.39, 7.96, 8.37], [6.33, 3.22, 1.73], [3.75, 13.4, 0.64], [2.02, 1.44, 4.03], [7.65, 8.08, 13.97], [12.82, 13.33, 0.33], [1.22, 8.74, 13.55], [3.31, 5.98, 0.49], [9.0, 3.97, 13.17], [14.11, 4.72, 0.28], [13.13, 6.95, 11.86], [8.82, 14.12, 7.32], [4.67, 9.83, 0.73], [12.89, 8.26, 3.12], [7.2, 6.6, 10.29], [1.49, 12.06, 8.47], [2.48, 7.81, 8.95], [5.09, 12.84, 9.15], [0.97, 1.36, 8.54]], "Se": [[9.96, 1.84, 6.09], [4.79, 8.92, 8.4], [1.98, 14.02, 10.19], [10.42, 5.68, 7.07], [10.14, 8.41, 0.48], [11.28, 10.28, 10.77], [4.4, 0.29, 3.97], [8.53, 4.58, 1.29], [6.07, 11.65, 3.06], [2.5, 3.14, 1.99], [10.67, 1.46, 14.34], [0.39, 2.68, 13.19], [7.78, 9.75, 6.06], [12.95, 8.2, 8.22], [1.82, 7.74, 1.6], [7.44, 11.6, 8.86], [14.06, 6.28, 4.4], [4.52, 6.45, 10.69], [1.55, 8.96, 6.67], [9.69, 11.24, 2.98], [3.55, 11.44, 13.39], [1.26, 6.4, 12.31], [13.31, 4.45, 9.61], [7.77, 8.84, 11.46], [3.73, 2.81, 10.29], [1.2, 14.18, 6.53], [12.88, 3.13, 1.98], [11.53, 14.22, 3.29], [7.2, 2.14, 12.98], [10.0, 13.96, 10.86], [6.68, 3.09, 4.32], [13.66, 2.79, 5.57], [5.09, 5.72, 2.42], [2.39, 11.18, 3.01], [3.87, 1.0, 13.36], [5.44, 0.51, 7.62], [7.76, 0.64, 2.12], [6.12, 4.2, 7.82], [4.54, 7.82, 13.46], [13.34, 10.14, 4.85], [0.89, 10.27, 10.61], [10.64, 11.96, 14.14]]}}, "density": {"method": "The volume that VASP's r²SCAN+rVV10 gave after the learned potential's quench.", "known_error": "It was about 4% under the measured density in 32 chalcogenide glasses and films.", "g_per_cm3": 4.49}, "thermal_conductivity": {"method": "Calculated by the harmonic theory of Allen and Feldman, in r²SCAN+rVV10 without spin, by our plane-wave PAW DFT code. That relaxed the cell's atoms again at its volume, to 0.003 eV/Å, and found its force constants by perturbation theory, at 300 eV and Γ. They were interpolated to 4×4×4 wavevectors, with the long-ranged forces of the Born charges. A mode's diffusivity sums its couplings to the others by the heat flux, and we gave that sum's delta function a Gaussian's standard deviation of 0.41 meV, which is four spacings of the lower half of the modes. The modes have Bose–Einstein statistics, and the structure is frozen at every temperature. Anharmonicity, the long free paths of sound waves, any electrons' heat and a film's interfaces are left out.", "known_error": "It usually reads low, and it failed its check on changes. For about 35 chalcogenide glasses and films at room temperature, it gave a median of about 0.75 of the measured value, and 0.6 to 1.15 for eight in ten. Most bulk selenides read about 0.7, as did Ge₂Sb₂Te₅, the best-measured film, while one laboratory's films and two Te-rich glasses mostly read high. It followed the changes among bulk Ge–Ga–Se glasses, but among like tellurides it did worse than assuming none. Other temperatures are unchecked, and many such glasses soften or crystallise below 600 K.", "at_300_k_w_per_m_k": 0.15, "along_x_y_and_z_at_300_k_w_per_m_k": [0.144, 0.167, 0.138], "by_temperature_w_per_m_k": {"100 K": 0.133, "150 K": 0.142, "200 K": 0.146, "250 K": 0.148, "300 K": 0.15, "400 K": 0.151, "500 K": 0.151, "600 K": 0.152}}, "dielectric_response": {"method": "Perturbation theory in r²SCAN+rVV10 by our DFT code, on one shifted k-point, with the ions' part from the harmonic modes at Γ. One soft mode can dominate that part in a cell.", "known_error": "These weren't checked against measurements, and defect levels in a quenched cell's gap can inflate them. In 99 chalcogenide cells the electronic constant was a median 6% above that of a method in VASP, and the static one 9%.", "electronic_dielectric_constant": 7.8, "static_dielectric_constant": 20.3, "mean_born_charges_e": {"Ge": 2.6, "S": -1.82, "Sb": 2.99, "Se": -1.75}}, "run_times": ["r²SCAN+rVV10 relaxation, perturbation theory with a field and Allen–Feldman sums in our DFT code (100 atoms): 959 s on 16 vCPUs (AMD EPYC)."]}